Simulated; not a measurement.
{"film": "amorphous Ga–Zn oxide (Ga:Zn = 2:1)", "defect": "one H in an oxygen vacancy", "method": "Plane-wave PAW DFT in VASP 6.6.1, with the potentials In_d, Ga_d_GW, Zn, O and H, at 450 eV, in a periodic amorphous cell of about 72 metal atoms, made self-consistent at the one k-point (¼, ¼, ¼). Each run begins with a rough one in PBEsol, which in a charged cell gives a BRMIX warning, as it starts from neutral atoms. Every run is a single point at a structure that r²SCAN relaxed in our DFT code, in a cell that a learned potential had quenched. A defect's structure is a minimum from a search about one site. It needn't be the lowest there, nor its charge the stable one. The cell has one defect for about 100 O, and a uniform background cancels any charge. Its O are matched to the perfect film's by the least movement, which also names any vacant site, and a distance from the defect is from the nearest of that site and its H. r²SCAN and LAK are meta-GGAs, and HSE06 is a screened hybrid. A shift is a core electron's binding energy, as XPS sees it, less its element's mean in the perfect cell. An initial-state shift has no hole, and is that of the depth of r²SCAN's 1s level, for the metals too. A shift with the hole comes from the cost in total energy of taking an electron from one atom's O 1s, In 3d, Ga 2p or Zn 2p shell and out of the cell, while the valence electrons relax, without spin, and the atoms and the other core electrons are held. That cost less the 1s level's depth is set against its mean over eight O, or two atoms of that metal, drawn at random from the perfect cell, and the difference is added to the initial-state shift. A defect's cell is aligned with the perfect one on the levels of the half of the atoms that lie furthest from the defect. The atoms described are any hydroxyl's O, the nearest metal to any H on metal and, where electrons are trapped, the nearby metal or pair of metals whose spheres gain most s electrons in r²SCAN. Beside an H, those must also match the metals that hold the electrons in our DFT code. If that leaves no O or no metal, the most changed one is added, which is that within 4 Å whose 1s level the defect moves most, up or down. In, Ga and Zn count as bonded to O within 2.65, 2.35 and 2.5 Å, and to H within 2.45, 2.2 and 2.25, and H to O within 1.3.", "film's_making": "The film is modelled by 8 cubic, periodic and stoichiometric cells of 168 atoms, with no surface and no hydrogen of their own. A learned potential cooled each from a melt, at 10 K/ps from 1,900 to 700 K, at no pressure. r²SCAN relaxed the cells to zero pressure, though a cube keeps a shear stress of about 1 GPa, and aged them: it put a vacancy (neutral, and +2) or a proton at each O, or a hydride beside each metal atom, relaxed, undid that and relaxed again, and kept any form that was over 0.04 eV lower with no O–O or metal–metal bond. A wider search can still find lower ones. A sputtered or ALD film isn't made so, and its structure may differ.", "known_errors": "An initial-state shift can have the wrong sign beside a defect: in our first 450 or so defects, r²SCAN's hole added 0.4 to 1.0 eV at a hydroxyl, and took 0.3 to 1.0 eV from a metal with trapped electrons, 0.2 ± 0.1 from a hydride's metal and 0.1 ± 0.2 from an O beside a vacancy. Beside a charged defect that was alone, with no free carriers, the shifts would be roughly 0.2 eV higher for each positive charge and lower for each negative one, which can be 100% of them, and that isn't added. The few drawn atoms leave the zero of the shifts with a hole unsure by about 0.04 eV, or 8% of a shift of 0.5 eV. In five defects' cells, a cutoff of 600 eV or four k-points moved r²SCAN's shifts by at most 0.01 eV, or 2% of their mean size. Between gases, such shifts were within about 5% of those of PySCF with all electrons, though each metal had only two or three gases. No larger cell was tried, and no second code has repeated a film.", "lab_check": "Against hydroxyls' measured O 1s shifts in eight crystalline hydroxides and oxyhydroxides, r²SCAN's were 14% (0.16 eV) off on average, mostly too small, which passes our bar of 25%. LAK's and HSE06's were 12% off. In amorphous InGaZnO₄, ZnGa₂O₄ and ZnAl₂O₄, seven separations of O 1s from a metal's line, less the same in that metal's own oxide, were 92% (0.23 eV) off in r²SCAN, which misses that bar, though the sources themselves scatter by 0.1 to 0.3 eV. The shifts of metal–metal bonds in GaSe and InSe had the right sign and were 33% too small, but are too few for a test. No shift at a vacancy or a hydride was checked.", "series": "XPS shifts: single H atoms in oxygen vacancies in amorphous Ga–Zn oxide (Ga:Zn = 2:1)", "cell": {"name": "cell 6, site 112", "atoms_with_no_defect": "Ga48 Zn24 O96", "side_Å": 12.84, "film's_density_g/cm³": 5.08}, "charge": "+1", "hydrogen_is": "H on metal", "metals_about_the_vacant_site_in_the_perfect_film": "Ga3", "atoms_within_4_Å_of_the_defect_or_described_below,_by_their_numbers_in_this_cell,_xyz_in_Å": "the vacant site: -0.23 0.02 0.08; H 167: 0.00 0.00 0.00; Ga 39: 0.57 0.30 1.42; Ga 1: 1.70 1.52 -1.06; O 122: -0.92 -2.51 0.39; O 113: 2.18 1.24 0.88; O 100: 0.32 -1.09 2.61; O 130: -2.75 0.80 1.20; O 90: -0.29 1.57 2.55; O 114: 0.37 2.89 -0.04; O 126: 2.52 -0.07 -1.58; O 139: 0.57 1.73 -2.53; Ga 29: -3.45 -0.12 -0.15; O 165: -0.84 -0.96 -3.00; Ga 4: 0.49 -3.26 -0.41; Zn 51: -1.11 -2.44 2.27; Zn 50: -2.08 0.54 2.96; Ga 33: 3.17 -1.35 -0.44; Ga 25: -0.56 3.18 1.58; O 75: -3.10 0.90 -1.77; O 158: -3.28 -1.75 -0.90; O 133: 2.22 -2.88 -0.73; O 149: 3.31 -1.12 1.38; Zn 65: -2.71 -0.90 -2.63; Ga 34: -0.05 0.51 -3.76; Zn 70: -0.13 3.48 -1.82; Ga 36: -2.27 -3.31 -0.76", "atoms": [{"line": "O 1s of atom 75", "is": "the most changed O within 4 Å", "neighbours_(and_how_many_O_each_metal_has)": "Ga at 1.93 Å (4 O), Ga at 1.94 Å (4 O), Zn at 2.03 Å (4 O), Ga at 2.09 Å (5 O)", "from_the_defect_Å": 3.52, "in_the_perfect_film": "Ga at 1.94 Å (4 O), Ga at 1.95 Å (4 O), Ga at 1.99 Å (5 O), Zn at 2.09 Å (4 O)", "moved_from_there_Å": 0.37, "initial-state_shift_in_r²SCAN_eV": 0.2, "of_which_the_change_from_the_perfect_film_eV": -0.24, "shift_with_the_hole_eV": {"r²SCAN": 0.1, "LAK": 0.1, "HSE06": 0.1}}, {"line": "Ga 2p of atom 39", "is": "the nearest metal to an H on metal", "neighbours": "O at 1.84, 1.90 and 1.94 Å; H at 1.56 Å; nearest metal Ga at 2.98 Å", "from_the_defect_Å": 1.56, "in_the_perfect_film": "O at 1.80, 1.86, 1.88 and 1.90 Å; nearest metal Ga at 2.78 Å", "moved_from_there_Å": 0.33, "initial-state_shift_in_r²SCAN_eV": 0.09, "of_which_the_change_from_the_perfect_film_eV": -0.04, "shift_with_the_hole_eV": {"r²SCAN": -0.06, "LAK": -0.07, "HSE06": -0.1}}], "other_atoms_within_4_Å": {"columns": "the atom (and its neighbours), its distance from the defect in Å, its initial-state shift in r²SCAN, and the change in that from the perfect film, in eV", "rows": ["Ga 1 (5 O) 2.51 0.43 0.35", "O 122 (Ga2Zn) 2.64 -0.40 0.11", "O 113 (Ga3Zn) 2.66 0.23 0.21", "O 100 (Ga2Zn) 2.82 -0.29 -0.01", "O 130 (GaZn2) 2.86 -0.28 -0.02", "O 90 (Ga2Zn2) 2.91 0.30 -0.03", "O 114 (Ga2Zn2) 2.91 -0.06 0.09", "O 126 (Ga2Zn) 2.98 0.11 0.13", "O 139 (Ga2Zn) 3.11 -0.15 0.05", "Ga 29 (4 O) 3.23 0.14 0.10", "O 165 (GaZn2) 3.26 -0.31 0.18", "Ga 4 (4 O) 3.32 0.13 0.03", "Zn 51 (4 O) 3.41 -0.27 -0.03", "Zn 50 (4 O) 3.46 0.49 -0.10", "Ga 33 (4 O) 3.47 0.16 0.07", "Ga 25 (4 O) 3.51 0.01 0.07", "O 158 (Ga2Zn) 3.66 -0.03 0.13", "O 133 (Ga3) 3.71 0.24 0.02", "O 149 (Ga2Zn) 3.75 0.09 0.06", "Zn 65 (4 O) 3.78 -0.30 -0.03", "Ga 34 (4 O) 3.79 0.01 0.10", "Zn 70 (4 O) 3.93 -0.18 -0.01", "Ga 36 (5 O) 4.00 -0.28 0.09"]}, "initial-state_shifts_in_r²SCAN_of_the_cell's_95_O": {"mean_change_from_the_perfect_film_of_the_13_within_4_Å_eV": 0.05, "greatest_eV": {"here": 0.87, "at_the_same_sites_in_the_perfect_film": 0.83}, "number_over_+0.8_eV": {"here": 1, "at_the_same_sites_in_the_perfect_film": 2}}, "rough_addition_to_the_shifts_beside_the_defect_if_it_were_alone,_with_no_background_or_free_carriers,_as_a_point_charge_in_the_film's_calculated_static_permittivity_eV": 0.25, "mean_seconds_for_one_hole_on_16_vCPUs,_with_the_last_two_starting_from_r²SCAN's_orbitals": {"the start in PBEsol": 270, "r²SCAN": 289, "LAK": 310, "HSE06": 2753}, "run_times": ["r²SCAN ground state, with core levels and field gradients, in VASP, 2 runs (168 atoms): 411 to 575 s each on 16 vCPUs (Intel Xeon).", "single points with a core hole in r²SCAN, then LAK, then HSE06, in VASP, 2 runs (168 atoms): 3,190 to 4,057 s each on 16 vCPUs (AMD EPYC, Intel Xeon).", "LAK ground state, with core levels and field gradients, in VASP (168 atoms): 607 s on 16 vCPUs (AMD EPYC).", "HSE06 ground state, with core levels and field gradients, in VASP (168 atoms): 3,392 s on 16 vCPUs (AMD EPYC)."]}